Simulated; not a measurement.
{"formula": "Au4Ga2Sn5", "space_group": "C2/m", "property": "Mössbauer parameters", "of": {"nucleus": "197Au"}, "method": {"name": "r²SCAN", "program": "dft", "known_error": "Those of linear gold(I) were 11 to 38% too small, and those of square-planar gold(III) up to 1.9 mm/s off, most of all where the measured one is near zero."}, "notes": ["Spin–orbit coupling is left out, which can move the gradients at and beside Au and Sn. In our tests it moved some heavy elements' by next to nothing, and Bi's in Bi₂Se₃ by over half.", "The line was fitted to shifts from −1.47 to +2.45 mm/s, so one outside that range may be further off.", "The remaining notes are on the crystal's structure and ground state.", "r²SCAN puts grey tin, the reference for Sn, about 0.1 eV per atom too far below white tin, the metal (against the real difference in Mehl et al., arXiv:2010.07168). So a metal's formation energy can be about 0.1 eV too high for each Sn atom, as our fit to measured intermetallics also finds, with a wide scatter. That changes its energy above the hull only where elemental Sn is a competing phase."], "caution": "Some of these results are doubtful; see the notes after them.", "structure": {"cell": {"a": 15.705, "b": 3.935, "c": 10.029, "beta": 126.86}, "sites": [["Au", "4i", 0.168, 0, 0.7547], ["Au", "4i", 0.4002, 0, 0.6837], ["Ga", "4i", 0.0421, 0, 0.4156], ["Sn", "2a", 0, 0, 0], ["Sn", "4i", 0.2426, 0, 0.3332], ["Sn", "4i", 0.37, 0, 0.0791]], "relaxed_in": "r²SCAN", "starting_structure": "a calculated one from the Alexandria database"}, "values": {"sites": {"Au1": {"isomer_shift_mm_per_s": null, "quadrupole_splitting_mm_per_s": 1.02, "Vzz_1e21_V_per_m2": 9.37, "asymmetry": 0.39, "Vzz_axis": "along b"}, "Au2": {"isomer_shift_mm_per_s": null, "quadrupole_splitting_mm_per_s": -0.37, "Vzz_1e21_V_per_m2": -3.39, "asymmetry": 0.41, "Vzz_axis": "towards a neighbouring Sn"}}}, "ground_state": {"method": "r²SCAN", "program": "dft", "energy_above_hull_meV_per_atom": 77, "magnetic_order": "none"}, "notes_on_the_results": {"notes": ["The parameters are for atoms at rest. Velocities are for the γ ray of 77.3 keV. The splitting has the sign of eQVzz, for the ground level's tabulated quadrupole moment Q of +547 mb (Stone, IAEA, INDC(NDS)-0833, 2021). A site's number counts its element's sites in the structure's order.", "At Au1 the isomer shift comes out as +4.14 mm/s.", "At Au2 the isomer shift comes out as +4.29 mm/s.", "At Au2, a coarser mesh of k-points changes the quadrupole splitting by 0.04 mm/s.", "By Löwdin's projections in the DFT code, Au1's d orbitals hold 9.58 electrons, and dxy + dx²−y² − (dxz + dyz)/2 − dz² is −0.04, with z along the axis of Vzz; Au2's d orbitals hold 9.58 electrons, and dxy + dx²−y² − (dxz + dyz)/2 − dz² is 0.00, with z along the axis of Vzz. These counts move charge from anions to cations, so they compare only between sites with like neighbours, and to about 0.03 electron. A positive imbalance makes Vzz more positive, but uneven p orbitals, which aren't counted, often outweigh it.", "The isomer shift is against a source in Pt, from the density at the nucleus by a straight line that is fitted to the measured shifts of 12 sites. It misses those by nearly a fifth of their range, so the shift isn't given as a value.", "The remaining notes are on the crystal's structure and ground state.", "The crystal's relaxation began in space group P-1 with 11 atoms in the primitive cell, and ended within 0.03 Å of the higher symmetry of space group C2/m."]}, "run_times": {"this_property": ["r²SCAN single point with electric field gradients (11 atoms, 864 k-points): 2.2 min on 16 vCPUs (Intel Xeon).", "r²SCAN single point with electric field gradients on a coarser k-mesh as a check (11 atoms, 390 k-points): 2.6 min on 4 vCPUs (Intel Xeon).", "r²SCAN single point (11 atoms, 390 k-points): 37 s on 16 vCPUs (AMD EPYC).", "Together these used 56 vCPU-minutes."]}}